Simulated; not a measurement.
{"property": "migration barrier, by several methods", "host": "GaN", "host_structure": "wurtzite", "defect": "interstitial Ag", "charge": 1, "unpaired_electrons": 0, "definition": "The highest point of the lowest path that was found on which the guest can travel without end in at least one direction, counted from the defect's lowest form (a form is a relaxed local minimum), at a fixed charge and spin. As for diffusion in equilibrium, the path needn't pass through that form, though a guest that starts there has to get out of it first. The guest may take a host atom's site while that atom stays beside it (within 3.3 Å for the lowest form, unless the path has a lower one, and about 4.7 Å on the way, or 0.3 Å more in the larger cell). It leaves out the energy to form the defect, and any trapping at others. That path is r²SCAN's, for travel within the (0 0 1) plane. A rough first look in r²SCAN tried the charges +2, +1 and 0, and set aside 0, for which it had no lowest form that held its carriers. This one was taken as the lowest of the rest over part of the gap. It needn't be the stable one at a given Fermi level.", "in_every_method": "The structures are r²SCAN's, in fixed supercells on the host's r²SCAN lattice, and the other methods' values are at those. A method shares the doubts of those that it builds on. There is no zero-point, thermal or spin–orbit term, and the two functionals have no added dispersion term. The values are for supercells with no spin polarisation, and a state with opposite moments on two parts of the defect can be lower. A charged cell has a uniform background, and no correction, which would nearly cancel in a barrier.", "check_against_measurements": "Only the two functionals were set against measurements of anything like this defect. The search can miss a lower form or path, which no later method would mend, and a measured barrier can include trapping or be along a harder direction.", "methods": [{"method": "r²SCAN", "program": "dft", "how": "Plane-wave PAW DFT, on the host's r²SCAN lattice, with the supercell fixed and all atoms free. Forms were relaxed from many starts and joined by climbing-image elastic bands, in r²SCAN at 420 eV, in 96 sites with one mean-value k-point. The search then went on from its low forms and hops in 300 sites with one mean-value k-point. In all it took 87 relaxations and 65 bands in r²SCAN. r²SCAN's barrier is from single points on the deciding structures, at 520 eV with 2×2×2 k-points. Those runs were made earlier, and aren't among the times below.", "known_error": "It missed 10 loosely measured barriers of interstitials, most in nitrides, by 0.43 eV on average (at worst 1.15 too low).", "barrier_eV": 0.31}, {"method": "HSE06", "program": "dft", "how": "r²SCAN's value, plus the change from r²SCAN to HSE06 in self-consistent single points, in 96 sites at 520 eV with one mean-value k-point.", "known_error": "With its own structures it did about as well as r²SCAN on those.", "barrier_eV": 0.34}, {"method": "RPA+ on r²SCAN's orbitals", "program": "dft", "how": "r²SCAN's value, plus the change from r²SCAN to exact exchange with random-phase correlation and a local short-range correction, evaluated once on r²SCAN's orbitals. That is for the whole cell of 96 sites at 500 eV, without the cores' correlation, at the one k-point (½, ½, 0).", "known_error": "It wasn't checked on this sort of defect, and was no nearer than r²SCAN to other guests' measured barriers. Another k-point moved its change by up to 0.24 eV in a test with a small gap, and by 0.03 or less in four others.", "barrier_eV": 0.26, "each_run_with_its_scf": ["32.6 minutes on 32 vCPUs, with 27 GiB", "31.1 minutes on 32 vCPUs, with 27 GiB"]}, {"method": "RPA+ on HSE06's orbitals", "program": "dft", "how": "HSE06's value, plus the change from HSE06 to exact exchange with random-phase correlation and a local short-range correction, evaluated once on HSE06's orbitals. That is for the whole cell of 96 sites at 500 eV, without the cores' correlation, at the one k-point (½, ½, 0).", "known_error": "It wasn't checked on this sort of defect, and was no nearer than r²SCAN to other guests' measured barriers. Other k-points moved its change by up to 0.05 eV in five hops in Si and Ge.", "barrier_eV": 0.26, "each_run_with_its_scf": ["39.5 minutes on 32 vCPUs, with 35 GiB", "42.4 minutes on 32 vCPUs, with 35 GiB"]}, {"method": "CCSD(T) embedded in RPA+", "program": "dft", "how": "The value in RPA+ on HSE06's orbitals, plus the change when coupled cluster with singles, doubles and perturbative triples replaces it for a region around the defect, in the same cell and at the same k-point. It keeps about 8 to 11 virtual natural orbitals for each occupied one, with an MP2 correction for more. The rest of the crystal stays in RPA+.", "known_error": "It wasn't checked on this sort of defect, and was no nearer than r²SCAN to other guests' measured barriers. A larger region or more virtual orbitals moved it by up to 0.03 eV in five simple closed-shell hops.", "why_null": "It wasn't run, since a region of whole shells, with all the nearest neighbours of the atoms that change, would have over about 48 occupied orbitals, the limit that was set for these machines' memory.", "barrier_eV": null}], "structures": {"about": "r²SCAN's places in the smaller cell, in Å, of the atoms near the change, at the minimum and then at the saddle, where like atoms are paired by nearness. The saddle needn't lie beside the minimum, so the arrows needn't show a single hop, and an atom's periodic image may be nearer to the guest than the place that is shown.", "unit_cell_ang": [[3.183, 0.0, 0.0], [-1.591, 2.757, 0.0], [0.0, 0.0, 5.183]], "supercell_ang": [[0.0, 0.0, -10.367], [9.549, -5.513, 0.0], [-9.549, -5.513, 0.0]], "atoms": ["Ag 0.00 0.00 0.00 → -0.58 -0.33 0.12", "N 0.90 0.52 1.80 → 0.97 0.56 1.25", "Ga 0.99 0.57 -1.99 → 1.01 0.58 -1.28", "N 2.59 1.50 -1.71 → 2.57 1.49 -1.64", "Ga 2.53 1.46 1.73 → 2.54 1.47 1.69", "Ga 0.92 -1.46 1.85 → 0.97 -1.38 1.78", "Ga -0.80 1.53 1.85 → -0.71 1.53 1.78", "N 0.88 -1.41 -1.70 → 0.89 -1.37 -1.65", "N -0.78 1.46 -1.70 → -0.74 1.46 -1.65", "N 0.90 0.52 -4.04 → 0.89 0.51 -4.16", "Ga 0.89 0.51 3.99 → 0.90 0.52 4.24", "N -2.32 0.52 1.03 → -2.40 0.55 1.06", "N -0.71 -2.27 1.03 → -0.73 -2.35 1.06", "Ga -2.38 0.52 -0.97 → -2.46 0.56 -1.04", "Ga -0.74 -2.32 -0.97 → -0.74 -2.41 -1.04", "Ga 2.62 1.51 -3.72 → 2.52 1.45 -3.61", "Ga -2.32 -1.34 1.66 → -2.38 -1.38 1.72", "Ga 0.87 -1.45 -3.69 → 0.88 -1.36 -3.60", "Ga -0.82 1.48 -3.69 → -0.74 1.44 -3.60", "N -2.32 -1.34 -1.57 → -2.33 -1.35 -1.61", "N 2.55 1.48 3.72 → 2.50 1.44 3.65", "N 0.88 -1.43 3.78 → 0.88 -1.35 3.69", "N -0.80 1.47 3.78 → -0.73 1.44 3.69", "Ga 4.06 0.51 -0.94 → 4.09 0.51 -0.93", "Ga 2.47 3.26 -0.94 → 2.48 3.29 -0.93", "N 4.06 0.51 1.01 → 4.08 0.51 1.01", "N 2.47 3.26 1.01 → 2.48 3.28 1.01", "Ga -0.72 3.25 -0.94 → -0.72 3.26 -0.94", "Ga 2.46 -2.25 -0.94 → 2.47 -2.26 -0.94", "N 2.46 -2.26 1.02 → 2.48 -2.26 1.01", "N -0.73 3.27 1.02 → -0.72 3.28 1.01"]}, "run_times": ["r²SCAN single point, in the DFT code, 2 runs (97 atoms): 11 to 12 s each on 16 vCPUs (AMD EPYC).", "HSE06 single point, in the DFT code, 2 runs (97 atoms): 54 to 55 s each on 16 vCPUs (AMD EPYC).", "RPA+ single point on r²SCAN's orbitals, in the DFT code, 2 runs (97 atoms): 1,869 to 1,959 s each on 32 vCPUs (AMD EPYC).", "RPA+ single point on HSE06's orbitals, in the DFT code, 2 runs (97 atoms): 2,375 to 2,546 s each on 32 vCPUs (AMD EPYC)."]}